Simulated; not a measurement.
{"formula": "Bi2ZnB2O7", "space_group": "Pba2", "property": "the electronic and static permittivities, Born charges and optical vibrations at Γ", "method": {"name": "the dielectric response, starting from the crystal as relaxed in r²SCAN", "program": "our DFT code", "run_in": "r²SCAN", "as_run": ["Our DFT code calculated the response to a field and the vibrations at Γ by perturbation theory in r²SCAN, for the relaxed crystal."], "by_quantity": ["birefringence: r²SCAN, of the electrons alone, at long wavelengths; in size", "refractive index: r²SCAN, of the electrons alone, at long wavelengths"], "in_general": "Perturbation theory gives the electronic permittivity and, except in most magnets, the Born charges. Where it can't take the ground state's functional, another stands in. Harmonic vibrations give the ions' part. Against measurements, r²SCAN's electronic permittivity was typically 5% off (HSE06's 2%), at worst 31% high or 66% low, and the top frequency 3%. Across 120 crystals, r²SCAN's static permittivity was typically 4% off below 20, and 21% above. Our DFT code gives the electrons' response and force constants. A repeat uses VASP. Our own scripts take slopes where runs give only forces or Berry phases, impose symmetry and sum rules, find the modes, and apply Gonze and Lee's formulas."}, "notes": ["Our DFT code calculated the response to a field and the vibrations at Γ by perturbation theory in r²SCAN, for the relaxed crystal."], "values": {"electronic_permittivity": 4.28, "static_permittivity": 19.8, "refractive_index": 2.068, "birefringence": 0.069, "lowest_optical_vibration_at_Γ_in_cm⁻¹": 53, "highest_vibration_at_Γ_without_the_longitudinal_shift_in_cm⁻¹": 1379, "highest_vibration_at_Γ_with_the_longitudinal_shift_in_cm⁻¹": 1420}, "structure": {"cell": {"a": 10.831, "b": 11.009, "c": 4.903}, "sites": [["Bi", "4c", 0.0155, 0.1873, 0.0023], ["Bi", "4c", 0.1801, 0.5326, 0], ["Zn", "4c", 0.2411, 0.2597, 0.5111], ["B", "4c", 0.015, 0.6271, 0.4575], ["B", "4c", 0.1159, 0.9802, 0.4974], ["O", "2a", 0, 0, 0.622], ["O", "2b", 0, 0.5, 0.3675], ["O", "4c", 0.0212, 0.6411, 0.7533], ["O", "4c", 0.0861, 0.2981, 0.3336], ["O", "4c", 0.1306, 0.672, 0.3158], ["O", "4c", 0.1346, 0.0234, 0.2424], ["O", "4c", 0.198, 0.9158, 0.6453], ["O", "4c", 0.2, 0.175, 0.8443]], "relaxed_in": "r²SCAN", "starting_structure": "a measured one from the Crystallography Open Database"}, "notes_on_the_results": {"notes": ["Electronic permittivity ε∞, with the ions held: 4.42 along a, 4.13 along b and 4.28 along c, with a mean of 4.28. Well below the gap and above the vibrations, the mean gives a refractive index of 2.068, and the birefringence is 0.069.", "Born charges in e, as means over directions, with their range over an element's sites: Bi +4.08 to +4.33, Zn +2.23, B +2.33 to +2.68, O −2.40 to −2.12.", "Static permittivity, with the ions free and the cell held: 29.1 along a, 16.6 along b and 13.7 along c, with a mean of 19.8. Of the 15.5 that the ions add to the mean, 2.21 comes from the vibration at 55 cm⁻¹ (kinetic energy 71% Bi and 18% O) and 1.71 from that at 99 cm⁻¹ (42% Bi, 36% O and 18% Zn). The lowest vibration that adds 0.1 or more is at 53 cm⁻¹ (78% Bi and 16% O), and adds 0.83. The polar vibrations' mean frequency, weighted by what each adds and taken over inverse squares, is 94 cm⁻¹.", "Optical vibrations at Γ, without the longitudinal shift, run from 53 to 1379 cm⁻¹, and number 141. The lowest one's kinetic energy is 78% Bi and 16% O, and the highest one's 74% B and 26% O. With the field that a long polar wave brings, the highest frequency in any direction is 1420 cm⁻¹."]}, "run_times": {"this_calculation": ["Our DFT code, r²SCAN DFPT Γ-point phonons, permittivity and Born charges with their ground state (48 atoms, 16 k-points, 128-point k-mesh for the field's response in a reduced basis): 86 min on 16 vCPUs (Intel Xeon)."]}}